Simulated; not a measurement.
{"formula": "FeTaO4", "space_group": "C2/m", "property": "relaxed structure and formation energy", "method": {"name": "r²SCAN+U (U = 2.5 eV on Fe)", "program": "dft", "known_error": "On oxides and halides with a U in our tests, it missed measured formation enthalpies by 0.03 eV per atom and volumes by 1% on average. Its competing phases and elements may have used any of our builds. Put on one zero, their energies agreed within 0.13 meV per atom in nine of ten, but about one magnetic run in fifty ended in another state."}, "notes": ["A learned potential took the relaxation's first steps, and DFT finished it. No distortion of lower symmetry was looked for, except any that an order of spins or orbitals brings, so the crystal may be unstable against one.", "The values with spin–orbit coupling rest on a further run, with no atom moved and the spins started along c. All the others leave it out.", "The hull is built from a list of measured and predicted phases of these elements, in the same method. Most of those were relaxed by a learned potential and then loosely by DFT, which in a few left the potential's cell as it was.", "The energies of the metals with a U, and of O₂, F₂ and Cl₂, each have a shift that is fitted to measured formation enthalpies.", "A label such as O1 counts that element's sites, in the structure's order.", "The formation energy is relative to Fe's fitted energy, bcc Ta and O₂'s fitted energy.", "The relaxed crystal is itself among the listed phases, one from the Materials Project.", "Its gap is called direct or indirect in the zone of the magnetic cell, which is twice as large as the crystal's primitive cell and folds its bands.", "In our tests on oxides, the gap in r²SCAN with a U missed measured ones by 0.5 eV on average, and was about as often too wide as too narrow.", "r²SCAN+U can choose the wrong magnetic order, or give one to a crystal that really has none."], "structure": {"cell": {"a": 12.554, "b": 3.843, "c": 6.672, "beta": 107.52}, "sites": [["Fe", "4i", 0.197, 0, 0.3061], ["Ta", "4i", 0.1042, 0, 0.7234], ["O", "4i", 0.0545, 0, 0.3687], ["O", "4i", 0.1372, 0, 0.008], ["O", "4i", 0.2563, 0, 0.6485], ["O", "4i", 0.3663, 0, 0.3]], "relaxed_in": "r²SCAN+U (U = 2.5 eV on Fe)", "before_relaxation": {"source": "a calculated one from the Alexandria database", "space_group": "C2/m", "cell": {"a": 12.695, "b": 3.889, "c": 6.723, "beta": 107.44}, "sites": [["Fe", "4i", 0.1971, 0, 0.3075], ["Ta", "4i", 0.1041, 0, 0.7239], ["O", "4i", 0.0542, 0, 0.3677], ["O", "4i", 0.1371, 0, 0.0089], ["O", "4i", 0.2547, 0, 0.6467], ["O", "4i", 0.3664, 0, 0.2981]]}}, "values": {"formation_energy_eV_per_atom": -2.583, "energy_above_hull_meV_per_atom": 9, "band_gap_eV": 2.83, "gap_is_direct": false, "least_direct_gap_eV": 2.92, "density_g_per_cm3": 6.51, "volume_Å3_per_atom": 12.79, "magnetic_order": "antiferromagnetic", "kind_of_order_is_decided_in_this_method": true, "net_moment_μB_per_formula_unit": 0.0, "formation_energy_with_spin_orbit_eV_per_atom": -2.58, "band_gap_with_spin_orbit_eV": 2.82, "dimensions_of_bonding": 3, "is_polar": false, "nearest_neighbours_Å": {"Ta–O": 1.82, "Fe–O": 1.9}, "neighbours": {"Fe": "6 O at 1.90 to 2.18 Å [FeO₆ octahedron, uneven bonds, angles 76 to 102°]", "Ta": "6 O at 1.82 to 2.26 Å [TaO₆ octahedron, uneven bonds, angles 74 to 108°]", "O1": "2 Ta at 1.90 and 2.26 Å and 1 Fe at 1.96 Å", "O2": "1 Ta at 1.82 Å and 1 Fe at 1.90 Å (Ta–O–Fe 170°)", "O3": "3 Fe (2 at 2.01 and 1 at 2.18 Å) and 1 Ta at 2.12 Å", "O4": "2 Ta at 1.97 Å and 1 Fe at 2.14 Å"}, "shortest_distances_of_other_pairs_Å": {"Fe–Fe": 3.18, "Fe–Ta": 3.2, "Ta–Ta": 3.32}, "lowest_mixture_of_other_formulas": [{"formula": "Ta2O5", "space_group": "C2/c", "share_of_atoms": 0.583, "formation_energy_eV_per_atom": -3.196, "structure_is_by_analogy": true}, {"formula": "Fe2O3", "space_group": "R-3c", "share_of_atoms": 0.417, "formation_energy_eV_per_atom": -1.703, "structure_is_from": "the Materials Project"}], "energy_above_that_mixture_meV_per_atom": -9}, "notes_on_the_results": {"notes": ["Through its 6 O, Fe shares edges with 2 Fe and 3 Ta, and corners with 2 Fe (Fe–O–Fe 147°) and 2 Ta. Through its 6 O, Ta shares edges with 3 Fe and 1 Ta, and corners with 2 Fe and 2 Ta (Ta–O–Ta 154°).", "The crystal lies 9 meV per atom above another structure of this formula, one from the Materials Project in space group P2/c. That structure has a formation energy of −2.592 eV per atom and 10.9 Å³ per atom, and is listed with 12 atoms in its primitive cell. On its own mesh of k-points, that structure's gap is 2.8 eV in r²SCAN+U (a full calculation may find another magnetic order, and a gap that differs by about 1 eV).", "Occupations of the d shells' natural orbitals, out of 1 for each spin, with U = 2.5 eV on Fe: Fe, majority 1.00 × 2, 0.99 × 3 and minority 0.25, 0.23, 0.12, 0.09 × 2."]}, "run_times": {"relaxation_and_ground_state": ["The learned potential PET-OMat, first guess at the structure, which DFT may not use (12 atoms): 7 s on 4 vCPUs (AMD EPYC).", "r²SCAN+U single point, 8 runs (12 atoms): from 7 s (72 k-points, light settings) to 15 s (72 k-points, spin-polarised) on 4 vCPUs (AMD EPYC), summing to 87 s.", "r²SCAN+U single point, 12 runs (spin-polarised): from 7 s (24 atoms, 36 k-points, light settings) to 26 s (24 atoms, 144 k-points) on 16 vCPUs (AMD EPYC), summing to 2.2 min.", "r²SCAN+U relaxation, 2 runs (spin-polarised, 6 steps): 12 s (12 atoms, 72 k-points) and 17 s (24 atoms, 36 k-points) on 16 vCPUs (AMD EPYC).", "r²SCAN+U single point with band energies, 3 runs (24 atoms, spin-polarised): from 11 s (18 k-points, bands at 15 k-points) to 50 s (144 k-points, bands at 101 k-points) on 16 vCPUs (AMD EPYC), summing to 98 s.", "r²SCAN+U+SOC single point with band energies (24 atoms, 18 k-points, bands at 15 k-points): 1.9 min on 16 vCPUs (AMD EPYC).", "Together these used 1.8 vCPU-hours."]}}